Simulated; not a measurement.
{"formula": "EuMg2", "space_group": "P6_3/mmc", "property": "Bader charges", "method": {"name": "r²SCAN, with Bader's analysis of the density", "program": "our DFT code", "known_error": "In our tests on over 100 crystals, our DFT code's and VASP's mean charges of an element differed by 0.01 e in the median, and by about 0.3 e at most, in perchlorates, where our DFT code's match a calculation with all the electrons."}, "notes": ["Sites are numbered by element in the order of the structure's list, and are given only where an element's atoms differ by 0.05 e or more.", "A Bader charge is not an oxidation state: in a salt it's usually smaller, and in an alloy it also counts how the atoms share the space.", "Our own script averages the atoms' charges, and gives any maximum of the density on a bond between two like atoms of a non-metal or metalloid to those atoms.", "Electrons between the atoms, as in an electride, count as an atom's unless the density has a maximum there.", "The remaining notes are on the crystal's structure and ground state.", "r²SCAN puts Eu's filled 4f levels too high, which narrows the gap of a compound of divalent Eu or closes it, and its volume can be 5% too small.", "r²SCAN can choose the wrong magnetic order in a metal."], "caution": "The crystal's structure or ground state is in some doubt; see the notes after the results.", "values": {"mean_charges_e": {"Eu": 0.92, "Mg": -0.46}, "charges_of_unlike_sites_e": {"Mg1": -0.65, "Mg2": -0.4}, "mean_basin_volumes_Å3": {"Eu": 27.7, "Mg": 29.9}}, "structure": {"cell": {"a": 6.296, "c": 10.198}, "sites": [["Eu", "4f", "1/3", "2/3", 0.0593], ["Mg", "2a", 0, 0, 0], ["Mg", "6h", 0.8331, 0.6662, 0.25]], "relaxed_in": "r²SCAN", "starting_structure": "a measured one from the Crystallography Open Database"}, "ground_state": {"method": "r²SCAN", "program": "our DFT code", "energy_above_hull_meV_per_atom": 0, "magnetic_order": "antiferromagnetic"}, "notes_on_the_results": {"notes": ["The remaining notes are on the crystal's structure and ground state.", "In its magnetic order, a distortion strains the crystal by up to 0.2% and shifts atoms by up to 0.02 Å, which is averaged out in the structure that is given."]}, "run_times": {"this_property": ["Our DFT code, r²SCAN single point with Bader charges (24 atoms, 160 k-points, spin-polarised): 96 s on 16 vCPUs (AMD EPYC)."]}}